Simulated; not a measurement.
{"formula": "Be2(BO3)(OH)·H2O", "space_group": "Cc", "property": "electric field gradients and quadrupole couplings", "method": {"name": "r²SCAN+rVV10", "program": "dft", "known_error": "In our tests on 74 crystals, 83 quadrupole couplings of various elements lay typically 10% from the measured ones, and within 25% four times in five, though small ones can be far off."}, "notes": ["The gradients are for atoms at rest. Vzz is the tensor's principal value of largest size. A coupling is the size of eQVzz/h, for the isotope's tabulated quadrupole moment Q (Stone, IAEA, INDC(NDS)-0833, 2021). A site's number counts its element's sites in the structure's order.", "Our tests had no ²H. Where water or a CH₃, NH₃ or NH₄ group turns, a measured coupling is an average, and can be far smaller.", "The remaining notes are on the crystal's structure and ground state.", "The gap in r²SCAN+rVV10 is typically 20 to 30% too narrow, by our tests."], "caution": "Some of these results are doubtful; see the notes after them.", "values": {"sites": {"Be1": {"Vzz_1e21_V_per_m2": -0.029, "asymmetry": 0.87, "isotope": "9Be", "quadrupole_coupling_size_MHz": 0.037, "highest_NQR_line_MHz": 0.021}, "Be2": {"Vzz_1e21_V_per_m2": -0.27, "asymmetry": 0.1, "isotope": "9Be", "quadrupole_coupling_size_MHz": 0.347, "highest_NQR_line_MHz": 0.174}, "H1": {"Vzz_1e21_V_per_m2": 2.1, "asymmetry": 0.12, "isotope": "2H", "quadrupole_coupling_size_MHz": 0.145, "highest_NQR_line_MHz": 0.113}, "H2": {"Vzz_1e21_V_per_m2": 2.15, "asymmetry": 0.11, "isotope": "2H", "quadrupole_coupling_size_MHz": 0.149, "highest_NQR_line_MHz": 0.116}, "H3": {"Vzz_1e21_V_per_m2": 3.9, "asymmetry": 0.01, "isotope": "2H", "quadrupole_coupling_size_MHz": 0.269, "highest_NQR_line_MHz": 0.203}, "B": {"Vzz_1e21_V_per_m2": 2.6, "asymmetry": 0.01, "Vzz_axis": "along c", "isotope": "11B", "quadrupole_coupling_size_MHz": 2.56, "highest_NQR_line_MHz": 1.28}, "O1": {"Vzz_1e21_V_per_m2": -10.2, "asymmetry": 0.78, "isotope": "17O", "quadrupole_coupling_size_MHz": 6.32, "highest_NQR_line_MHz": 1.73}, "O2": {"Vzz_1e21_V_per_m2": 10.9, "asymmetry": 0.04, "isotope": "17O", "quadrupole_coupling_size_MHz": 6.73, "highest_NQR_line_MHz": 2.02}, "O3": {"Vzz_1e21_V_per_m2": 6.05, "asymmetry": 0.61, "isotope": "17O", "quadrupole_coupling_size_MHz": 3.75, "highest_NQR_line_MHz": 1.06}, "O4": {"Vzz_1e21_V_per_m2": 5.89, "asymmetry": 0.68, "isotope": "17O", "quadrupole_coupling_size_MHz": 3.64, "highest_NQR_line_MHz": 1.02}, "O5": {"Vzz_1e21_V_per_m2": 6.07, "asymmetry": 0.73, "isotope": "17O", "quadrupole_coupling_size_MHz": 3.76, "highest_NQR_line_MHz": 1.04}}}, "structure": {"cell": {"a": 7.68, "b": 4.413, "c": 10.478, "beta": 92.2}, "sites": [["Be", "4a", 0, 0.0017, 0], ["Be", "4a", 0.161, 0.4972, 0.8968], ["H", "4a", 0.0674, 0.1748, 0.697], ["H", "4a", 0.0677, 0.2047, 0.1942], ["H", "4a", 0.2664, 0.4876, 0.7086], ["B", "4a", 0.3297, 0.0003, 0.451], ["O", "4a", 0.0106, 0.0138, 0.1577], ["O", "4a", 0.1511, 0.4848, 0.7438], ["O", "4a", 0.175, 0.1546, 0.4493], ["O", "4a", 0.33, 0.3095, 0.9546], ["O", "4a", 0.4839, 0.155, 0.4493]], "relaxed_in": "r²SCAN+rVV10", "starting_structure": "a calculated one from the Materials Project"}, "ground_state": {"method": "r²SCAN+rVV10", "program": "dft", "energy_above_hull_meV_per_atom": 0, "magnetic_order": "none"}, "notes_on_the_results": {"notes": ["Among the atoms of B, Vzz lies along 2 different directions.", "By Löwdin's projections, B's p orbital along the axis of Vzz holds 0.50 electrons, and the two across it 0.62 each on average. These counts move charge from anions to cations, so they compare only between sites with like neighbours, and to about 0.03 electron. In our tests an imbalance of under 0.2 electron followed the gradient poorly.", "Where the asymmetry is near 1, Vzz's sign and axis say little."]}, "run_times": {"this_property": ["r²SCAN+rVV10 single point with electric field gradients (22 atoms, 243 k-points): 12 s on 16 vCPUs (Intel Xeon).", "r²SCAN+rVV10 single point (22 atoms, 243 k-points): 16 s on 16 vCPUs (Intel Xeon).", "Together these used 7.5 vCPU-minutes."]}}